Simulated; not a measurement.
{"series": "Mo(CH2CHCH2)Cp(CO)2* + H* → MoCp(CO)2* + CH3CHCH2* (Cp is cyclopentadienyl, C5H5) on Mo(321)", "what_changes": "the layer that covers the face", "about": "These values are gathered from the members' own records, and the series may have further members that aren't given here. A pair of members is compared in the methods that have both. The methods disagree on it if two put it in opposite orders, each by more than any stated margin, and it's otherwise too close to tell if one is within that margin. Signs are counted likewise. A percentage is null where the mean size is within the margin. Agreement between methods doesn't show that they're right.", "quantities": [{"quantity": "the top above the reactants, in eV", "methods_and_checks": ["Plane-wave PAW DFT. rev-vdW-DF2 made the structures and vibrations, from starts that learned potentials proposed, and r²SCAN+rVV10, optB88-vdW and RPBE are single points on those structures. optB88-vdW is close kin to rev-vdW-DF2, so their agreement shows little. RPBE has no dispersion, so it binds large fragments too weakly, to the slab and to each other. A star marks what is adsorbed. Energies are electronic, with no zero-point energy unless they say so. PET-MAD ran with D3 dispersion. A covered cell keeps its whole layer, and no barrier to getting through that is counted. Against 15 barriers of small molecules on Ru, Rh, Ir and NiAl, derived from measurements (three are those of functionals that match molecular beams, one of them RPBE), the mean absolute error was 0.41 eV (46% of the mean size) in rev-vdW-DF2, 0.50 (55%) in r²SCAN+rVV10, 0.35 (39%) in optB88-vdW and 0.16 (18%) in RPBE. On average rev-vdW-DF2 put the 7 from the gas 0.56 eV (77%) too low, the 5 splittings on the surface 0.29 eV (31%) too low and the 3 recombinations 0.28 eV (22%) too high. In rev-vdW-DF2, 29 differences between them of over 0.2 eV (0.87 on average) were 58% off, and 86% had the right sign. So rev-vdW-DF2 missed our pass mark (0.2 eV and 25%, with differences under 50% off and 85% right in sign). RPBE met it. Trends between faces are barely tested. No measured case had a halogen, a precursor or a large ligand, or was on Mo or a silicide. That check is of clean faces. Among spectators only two values were checked, water's binding among O on Ru and CO's barrier to burning among O on Rh (with 0.44 of a layer, against the measured 0.5), and the mean absolute error was 0.18 eV (20% of the mean size) in rev-vdW-DF2, 0.33 (37%) in r²SCAN+rVV10, 0.18 (21%) in optB88-vdW and 0.27 (30%) in RPBE. These are too few for a pass."], "members": [{"member": "none", "rev-vdW-DF2": 1.42, "r²SCAN+rVV10": 1.56, "optB88-vdW": 1.22, "RPBE": 0.94}, {"member": "H*, 18 in the cell, or 10.8 a nm²", "note": "The Mo–C distance is already 2.99 Å in the minimum before this saddle, which is past what counts as a bond. Its own record lists doubts.", "r²SCAN+rVV10": 1.05, "optB88-vdW": 0.53, "RPBE": -0.07}]}]}